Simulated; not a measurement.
{"formula": "Cs2BrClF8", "space_group": "Immm", "property": "Bader charges", "method": {"name": "r²SCAN, with Bader's analysis of the density", "program": "our DFT code", "known_error": "In our tests on over 100 crystals, our DFT code's and VASP's mean charges of an element differed by 0.01 e in the median, and by about 0.3 e at most, in perchlorates, where our DFT code's match a calculation with all the electrons."}, "notes": ["Sites are numbered by element in the order of the structure's list, and are given only where an element's atoms differ by 0.05 e or more.", "A Bader charge is not an oxidation state: in a salt it's usually smaller, and in an alloy it also counts how the atoms share the space.", "Our own script averages the atoms' charges, and gives any maximum of the density on a bond between two like atoms of a non-metal or metalloid to those atoms.", "The remaining notes are on the crystal's structure and ground state.", "The gap of a halide in r²SCAN is typically 25 to 35% too narrow, by our tests."], "values": {"mean_charges_e": {"Cs": 0.95, "Br": 1.52, "Cl": 1.21, "F": -0.58}, "charges_of_unlike_sites_e": {"F1": -0.61, "F2": -0.62, "F3": -0.54}, "mean_basin_volumes_Å3": {"Cs": 34.7, "Br": 20.1, "Cl": 13.6, "F": 15.5}}, "structure": {"cell": {"a": 5.525, "b": 6.833, "c": 12.156}, "sites": [["Cs", "4i", 0, 0, 0.2839], ["Br", "2b", 0, 0.5, 0.5], ["Cl", "2d", 0.5, 0, 0.5], ["F", "4h", 0, 0.2215, 0.5], ["F", "4j", 0.5, 0, 0.1584], ["F", "8l", 0, 0.3138, 0.1069]], "relaxed_in": "r²SCAN", "starting_structure": "a calculated one, made by putting other elements into a structure from the Materials Project or the Crystallography Open Database and relaxing it with the learned potential PET-OMat"}, "ground_state": {"method": "r²SCAN", "program": "our DFT code", "energy_above_hull_meV_per_atom": 23, "magnetic_order": "none"}, "run_times": {"this_property": ["Our DFT code, r²SCAN single point with Bader charges (12 atoms, 160 k-points): 21 s on 4 vCPUs (Intel Xeon)."]}}